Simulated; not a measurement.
{"formula": "MnPd4PtP", "space_group": "P4/mmm", "property": "optical response and colour of a metal", "method": {"name": "r²SCAN", "program": "dft", "known_error": "In our tests on 21 metals, its reflectance near 633 nm missed the measured one by 4 percentage points in the median, but by 19 to 28 in copper, TiN and AuAl₂, and in an earlier test by 38 in VN."}, "notes": ["The spectrum is that of independent particles, without local fields or spin–orbit coupling. The free electrons' damping isn't calculated, but taken as 0.1 eV. The transitions between bands are smeared by 0.1 eV, and their lifetimes, which would smooth peaks and dips, are left out.", "A reflectance is a flat surface's at normal incidence, and the colour is that of its mirror reflection in daylight. They and ε are means over polarisations. The film is free-standing and has that mean ε, and the sunlight is AM1.5G. The sphere is far smaller than the wavelength, and a value for a range is a mean over photon energy.", "These are the figures of the magnetic order that is given, and can change much with that order. The plasma energy and colour can be far off if the moments are false.", "The lowest plasmon is taken as the first energy at which ε₁ rises through zero with an ε₂ under 2, or under 5 if that zero is sharp.", "The remaining notes are on the crystal's structure and ground state.", "r²SCAN can give a metal moments that are too large, or that the real one lacks, and can choose the wrong order."], "values": {"unscreened_plasma_energy_of_free_electrons_eV": 4.51, "least_unscreened_plasma_energy_over_polarisations_eV": 4.37, "polarisation_of_plasmon_and_onset": "none, as they are those of the mean ε", "lowest_plasmon_eV": null, "interband_onset_eV": null, "reflectance_percent": {"450 nm": 54, "550 nm": 59, "633 nm": 60, "650 nm": 59}, "permittivity_at_633_nm": {"ε1": -1.5, "ε2": 29}, "interband_ε2": {"0.5 eV": 30, "0.75 eV": 32, "1 eV": 30, "1.25 eV": 31, "1.5 eV": 29, "2 eV": 27, "3 eV": 14, "5 eV": 5.8}, "plasmonic_quality_−ε1/ε2_at_633_nm": 0.05, "colour_CIELAB": {"L*": 81, "a*": -1, "b*": 5, "C*": 5}, "sunlight_absorbed_by_an_opaque_piece_percent": 41, "daylight_through_a_10_nm_film_percent": 19, "width_of_hyperbolic_range_eV": 0.0, "absorption_of_a_small_sphere_in_water_um2_per_um3": {"400 to 700 nm": 14, "700 to 1350 nm": 4.6}, "mean_interband_ε2_from_800_to_2500_nm": 31}, "structure": {"cell": {"a": 3.897, "c": 6.887}, "sites": [["Mn", "1a", 0, 0, 0], ["Pd", "4i", 0, 0.5, 0.2942], ["Pt", "1c", 0.5, 0.5, 0], ["P", "1d", 0.5, 0.5, 0.5]], "relaxed_in": "r²SCAN", "starting_structure": "a calculated one from the Open Quantum Materials Database"}, "ground_state": {"method": "r²SCAN", "program": "dft", "energy_above_hull_meV_per_atom": 0, "magnetic_order": "ferromagnetic"}, "notes_on_the_results": {"notes": ["The free electrons' plasma energy is 4.51 eV (4.4 across c and 4.8 along c). The mean ε₁ first rises through zero at 0.89 eV, but with an ε₂ of 32 that is too damped to count as a plasmon. The mean ε has no plasmon up to 24 eV.", "The mean ε₂ of the transitions between bands is already over 1 at 0.3 eV, the lowest energy that is looked at, so no onset is given.", "At 633 nm, by axis, ε is −2.7 + 28i across c and 0.94 + 29i along c.", "The absorption of a small sphere of it in water has no strong, clear peak between 0.5 and 5 eV, but rises to 90 μm² per μm³ by 5 eV. The sphere's plasmon needs ε₁ near −3.5 and a small ε₂.", "From 7.74 eV to 8 eV, the highest that is looked at, ε₁ is negative for one polarisation and positive for another, and that is the widest of several such stretches. But to count as hyperbolic it has to be larger in size than ε₂ in both, and no such range is 0.05 eV wide. Within that stretch it comes nearest at 7.84 eV, where ε is 0.06 + 3.4i across c and −0.80 + 3.6i along c."]}, "run_times": {"this_property": ["r²SCAN single point with independent-particle optics (7 atoms, 968 k-points, 63 empty bands, k·p interpolation between the k-points, spin-polarised): 13 min on 4 vCPUs (AMD EPYC)."]}}